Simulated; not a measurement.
{"formula": "Sr2AlSn3", "space_group": "Cm", "property": "Mössbauer parameters", "of": {"nucleus": "119Sn"}, "method": {"name": "r²SCAN", "program": "dft", "known_error": "In our tests its isomer shifts missed 27 measured ones by 0.12 mm/s on average, and its splittings were typically a quarter off, and too large for tin(II)."}, "notes": ["The parameters are for atoms at rest. Velocities are for the γ ray of 23.87 keV. The splitting has the sign of eQVzz, for the excited level's tabulated quadrupole moment Q of −132 mb (Stone, IAEA, INDC(NDS)-0833, 2021). A site's number counts its element's sites in the structure's order.", "The isomer shift is against CaSnO₃ or SnO₂, from the density at the nucleus by a straight line that is fitted to the measured shifts of 27 sites. How well it ranks similar crystals hasn't been tested.", "Spin–orbit coupling is left out, which can move the gradients at and beside Sn. In our tests it moved some heavy elements' by next to nothing, and Bi's in Bi₂Se₃ by over half.", "Where the asymmetry is near 1, the signs and Vzz's axis say little."], "caution": "The crystal's structure or ground state is in some doubt; see the notes after the results.", "values": {"sites": {"Sn1": {"isomer_shift_mm_per_s": 2.28, "quadrupole_splitting_mm_per_s": 1.43, "Vzz_1e21_V_per_m2": -15.3, "asymmetry": 0.9, "Vzz_axis": "along c (towards a neighbouring Al)"}, "Sn2": {"isomer_shift_mm_per_s": 2.21, "quadrupole_splitting_mm_per_s": -0.56, "Vzz_1e21_V_per_m2": 6.6, "asymmetry": 0.4, "Vzz_axis": "towards a neighbouring Al"}, "Sn3": {"isomer_shift_mm_per_s": 2.1, "quadrupole_splitting_mm_per_s": 0.76, "Vzz_1e21_V_per_m2": -8.65, "asymmetry": 0.63, "Vzz_axis": "along b"}}, "mean_isomer_shift_mm_per_s": 2.2}, "structure": {"cell": {"a": 12.228, "b": 4.647, "c": 7.895, "beta": 127.83}, "sites": [["Sr", "2a", 0, 0, 0], ["Sr", "2a", 0.1261, 0, 0.6387], ["Al", "2a", 0.4036, 0, 0.2351], ["Sn", "2a", 0.3974, 0, 0.5977], ["Sn", "2a", 0.6987, 0, 0.4009], ["Sn", "2a", 0.7437, 0, 0.0532]], "relaxed_in": "r²SCAN", "starting_structure": "a calculated one from the Alexandria database"}, "ground_state": {"method": "r²SCAN", "program": "dft", "energy_above_hull_meV_per_atom": 93, "magnetic_order": "none"}, "notes_on_the_results": {"notes": ["By Löwdin's projections, Sn1's valence shell holds 1.40 s and 2.72 p electrons, of which the p orbital along the axis of Vzz holds 1.02 electrons, and the two across it 0.85 each on average; Sn2's valence shell holds 1.38 s and 2.68 p electrons, of which the p orbital along the axis of Vzz holds 0.83 electrons, and the two across it 0.93 each on average; Sn3's valence shell holds 1.34 s and 2.81 p electrons, of which the p orbital along the axis of Vzz holds 0.97 electrons, and the two across it 0.92 each on average. These counts move charge from anions to cations, so they compare only between sites with like neighbours, and to about 0.03 electron. In our tests an imbalance of under 0.2 electron followed the gradient poorly. In a few test crystals an s electron was worth about +3.6 mm/s of shift, and a p electron −0.4.", "The remaining notes are on the crystal's structure and ground state.", "Started from a learned potential's guess instead, DFT relaxes the crystal into another form, with space group Cm and 30.40 Å³ per atom, which is 27 meV per atom lower, and which the energy above the hull doesn't count."]}, "run_times": {"this_property": ["r²SCAN single point with electric field gradients, 2 runs (6 atoms): 18 s (1,080 k-points) and 31 s (2,304 k-points) on 16 vCPUs (AMD EPYC).", "r²SCAN single point (6 atoms, 480 k-points): 40 s on 4 vCPUs (AMD EPYC).", "Together these used 16 vCPU-minutes."]}}